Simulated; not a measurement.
{"series": "(Cp)* → cyclo[CCHCHCHCH]* + H* (Cp is cyclopentadienyl, C5H5) on NiSi₂(111)", "what_changes": "the layer that covers the face", "about": "These values are gathered from the members' own records, and the series may have further members that aren't given here. A pair of members is compared in the methods that have both. The methods disagree on it if two put it in opposite orders, each by more than any stated margin, and it's otherwise too close to tell if one is within that margin. Signs are counted likewise. A percentage is null where the mean size is within the margin. Agreement between methods doesn't show that they're right.", "quantities": [{"quantity": "the top above the reactants, in eV", "methods_and_checks": ["Plane-wave PAW DFT. rev-vdW-DF2 made the structures and vibrations, from starts that learned potentials proposed, and r²SCAN+rVV10, optB88-vdW and RPBE are single points on those structures. optB88-vdW is close kin to rev-vdW-DF2, so their agreement shows little. RPBE has no dispersion, so it binds large fragments too weakly, to the slab and to each other. A star marks what is adsorbed. Energies are electronic, with no zero-point energy unless they say so. PET-MAD ran with D3 dispersion. A covered cell keeps its whole layer, and no barrier to getting through that is counted. Against 15 barriers of small molecules on Ru, Rh, Ir and NiAl, derived from measurements (three are those of functionals that match molecular beams, one of them RPBE), the mean absolute error was 0.41 eV (46% of the mean size) in rev-vdW-DF2, 0.50 (55%) in r²SCAN+rVV10, 0.35 (39%) in optB88-vdW and 0.16 (18%) in RPBE. On average rev-vdW-DF2 put the 7 from the gas 0.56 eV (77%) too low, the 5 splittings on the surface 0.29 eV (31%) too low and the 3 recombinations 0.28 eV (22%) too high. In rev-vdW-DF2, 29 differences between them of over 0.2 eV (0.87 on average) were 58% off, and 86% had the right sign. So rev-vdW-DF2 missed our pass mark (0.2 eV and 25%, with differences under 50% off and 85% right in sign). RPBE met it. Trends between faces are barely tested. No measured case had a halogen, a precursor or a large ligand, or was on Mo or a silicide. That check is of clean faces. Among spectators only two values were checked, water's binding among O on Ru and CO's barrier to burning among O on Rh (with 0.44 of a layer, against the measured 0.5), and the mean absolute error was 0.18 eV (20% of the mean size) in rev-vdW-DF2, 0.33 (37%) in r²SCAN+rVV10, 0.18 (21%) in optB88-vdW and 0.27 (30%) in RPBE. These are too few for a pass."], "members": [{"member": "none", "rev-vdW-DF2": 1.33, "r²SCAN+rVV10": 1.25, "optB88-vdW": 1.44, "RPBE": 1.5}, {"member": "CH3*, 6 in the cell, or 5.2 a nm²", "rev-vdW-DF2": 1.25, "r²SCAN+rVV10": 1.14, "optB88-vdW": 1.4, "RPBE": 1.49}, {"member": "O*, 9 in the cell, or 7.8 a nm²", "note": "Its own record lists doubts. ", "rev-vdW-DF2": 1.57, "r²SCAN+rVV10": 1.74, "optB88-vdW": 1.52, "RPBE": 1.59}, {"member": "Si*, 18 in the cell, or 15.6 a nm²", "note": "Its own record lists doubts. ", "r²SCAN+rVV10": 2.31, "optB88-vdW": 2.14, "RPBE": 2.07}]}]}